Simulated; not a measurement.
{"formula": "TlIn5S8", "space_group": "Cm", "property": "spin–orbit splittings at the band edges", "method": {"name": "r²SCAN with spin–orbit coupling", "program": "dft", "known_error": "In our tests on 11 semiconductors with no atom heavier than tellurium, r²SCAN's split-off energies were typically 5% under the measured ones (in Carrier and Wei, arXiv:cond-mat/0403409), while its gaps are usually too narrow, and its spin splittings have had only one test against measurement (Sakano et al., arXiv:1205.3005)."}, "notes": ["The bands, and so the gap, were made self-consistent with spin–orbit coupling, with no atom moved.", "Coordinates of k are in the reciprocal axes of the conventional cell.", "The remaining notes are on the crystal's structure and ground state.", "The gap in r²SCAN is typically 20 to 30% too narrow, by our tests."], "values": {"r²SCAN_gap_without_the_coupling_eV": 2.12, "r²SCAN_gap_with_the_coupling_eV": 2.11, "valence_top_at": "near k = (0.96, 0.21, 0)", "conduction_bottom_at": "near k = (0.96, 0, 0.04)", "valence_spin_splitting_meV": 6, "conduction_spin_splitting_meV": 11, "conduction_spin_splitting_coefficient_α_eV_Å": 0.19}, "structure": {"cell": {"a": 19.226, "b": 3.874, "c": 9.299, "beta": 103.26}, "sites": [["Tl", "2a", 0, 0, 0], ["In", "2a", 0.1143, 0, 0.4263], ["In", "2a", 0.1835, 0, 0.8516], ["In", "2a", 0.4685, 0, 0.5159], ["In", "2a", 0.7571, 0, 0.18], ["In", "2a", 0.8256, 0, 0.6112], ["S", "2a", 0.0545, 0, 0.6422], ["S", "2a", 0.2304, 0, 0.3619], ["S", "2a", 0.3023, 0, 0.0408], ["S", "2a", 0.401, 0, 0.734], ["S", "2a", 0.5386, 0, 0.3016], ["S", "2a", 0.6337, 0, 0.9907], ["S", "2a", 0.7079, 0, 0.6702], ["S", "2a", 0.8834, 0, 0.3932]], "relaxed_in": "r²SCAN", "starting_structure": "a calculated one from the Materials Project"}, "ground_state": {"method": "r²SCAN", "program": "dft", "energy_above_hull_meV_per_atom": 6, "magnetic_order": "none"}, "notes_on_the_results": {"notes": ["Without the coupling, neither edge is a threefold level that lies clear of the other bands, so no split-off energy is given.", "Spins at the valence edge: the band's two branches lie 5.6 meV apart. The edge is a valley away from the k-points at which time reversal makes them meet, so it has no linear coefficient. Of such points the band comes nearest to the edge at Γ, 73 meV lower, near which its branches part by 2αk, with α of 0.15 eV Å along [0 1 0], 0.07 along [1 0 3], and next to nothing at right angles to both.", "Spins at the conduction edge: the band's two branches lie 11 meV apart. The edge lies 0.029 Å⁻¹ from the zone-boundary point k = (1, 0, 0), where time reversal makes them meet, and 1.4 meV lower than the band there. Near that point they part by 2αk, with a linear coefficient α of 0.19 eV Å roughly along [0 0 1] and next to nothing across it. The spins keep mostly to one axis, along [0 1 0]. Their component along it makes up 99% of their squared length, with each direction of k weighted by its splitting squared. Rashba's pattern makes up 59% of the spins' squared length, with the same weights."]}, "run_times": {"this_property": ["r²SCAN+SOC single point with band energies (14 atoms, 36 k-points, with a search for the band edges over many further k-points): 75 s on 16 vCPUs (Intel Xeon)."]}}